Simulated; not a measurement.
{"formula": "MgScON", "space_group": "P4/mmm", "property": "band gap", "method": {"name": "HSE06, without phonons or spin–orbit coupling, but for the values that name the coupling", "program": "dft", "known_error": "In our tests on 150 semiconductors to which it gave 1 to 4 eV, HSE06 missed the measured gap by 0.3 eV on average, and was up to about 1 eV too narrow in ionic ones."}, "values": {"band_gap_eV": 2.01, "gap_type": "direct", "valence_top_at": "Γ", "conduction_bottom_at": "Γ", "least_direct_gap_eV": 2.01, "band_gap_with_spin_orbit_eV": 1.99}, "structure": {"cell": {"a": 3.112, "c": 4.366}, "sites": [["Mg", "1a", 0, 0, 0], ["Sc", "1d", 0.5, 0.5, 0.5], ["O", "1c", 0.5, 0.5, 0], ["N", "1b", 0, 0, 0.5]], "relaxed_in": "r²SCAN", "starting_structure": "a calculated one from the Open Quantum Materials Database"}, "ground_state": {"method": "r²SCAN", "program": "dft", "energy_above_hull_meV_per_atom": 77, "band_gap_eV": 1.27, "magnetic_order": "none"}, "notes_on_the_results": {"notes": ["The gap with spin–orbit coupling is HSE06's, less the 0.02 eV that the coupling takes from the gap in r²SCAN on this structure."]}, "run_times": {"this_property": ["HSE06 single point with band energies (4 atoms, 432 k-points, bands at 5 k-points): 9 s on 16 vCPUs (Intel Xeon).", "r²SCAN+SOC single point with band energies (4 atoms, 200 k-points, with a search for the band edges over many further k-points): 13 s on 4 vCPUs (Intel Xeon).", "Together these used 3.3 vCPU-minutes.", "Of these, the runs added for a study of the band edges with spin–orbit coupling (methods run: r²SCAN+SOC) used 52 vCPU-seconds.", "A calculation may also rest on runs that weren't added for it."]}}